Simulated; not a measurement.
{"formula": "Ba3Al4O9", "space_group": "P-1", "property": "point defect", "of": {"defect": "Si on Al's site", "site": ["Al", "2i", 0.2607, 0.7221, 0.433]}, "method": {"name": "HSE06 supercell at one k-point, with the atoms held where r²SCAN left them after a search in PBEsol, and corrected for its size", "program": "VASP 6.6.1, with our DFT code for the band gap and the permittivities, and pydefect 0.10.1 for the correction", "known_error": "Twenty donors' levels were 0.13 eV from measured ones on average, but the eight deeper than 0.1 eV were 0.3 off and the worst 1.2."}, "notes": ["Only the nearest neighbours are listed, so longer bonds may be left out.", "The remaining notes are on the crystal's structure and ground state.", "The gap in r²SCAN is typically 20 to 30% too narrow, by our tests."], "caution": "Some of these results are doubtful; see the notes after them.", "structure": {"cell": {"a": 6.934, "b": 8.154, "c": 9.764, "alpha": 85.05, "beta": 73.61, "gamma": 73.7}, "sites": [["Ba", "2i", 0.0485, 0.0545, 0.1945], ["Ba", "2i", 0.1764, 0.5607, 0.1523], ["Ba", "2i", 0.3032, 0.2176, 0.4627], ["Al", "2i", 0.2607, 0.7221, 0.433], ["Al", "2i", 0.3338, 0.5581, 0.7323], ["Al", "2i", 0.414, 0.1848, 0.8057], ["Al", "2i", 0.4339, 0.8225, 0.9112], ["O", "2i", 0.0386, 0.7902, 0.371], ["O", "2i", 0.2044, 0.6995, 0.6196], ["O", "2i", 0.2317, 0.382, 0.7913], ["O", "2i", 0.2809, 0.0292, 0.8796], ["O", "2i", 0.2953, 0.6813, 0.8825], ["O", "2i", 0.3101, 0.2308, 0.1939], ["O", "2i", 0.3985, 0.5183, 0.3546], ["O", "2i", 0.4162, 0.7982, 0.0947], ["O", "2i", 0.4236, 0.8656, 0.3731]], "relaxed_in": "r²SCAN", "starting_structure": "a guess, made by putting other elements into another crystal's structure, and relaxing or resizing it with learned potentials"}, "values": {"host_band_gap_eV": 5.42, "stable_charges": [1, 0], "further_charges_may_be_stable": true, "transition_levels": [{"charges": "+1/0", "above_valence_band_eV": null, "below_conduction_band_eV": null}]}, "ground_state": {"method": "r²SCAN", "program": "our DFT code", "energy_above_hull_meV_per_atom": 0, "magnetic_order": "none"}, "notes_on_the_results": {"notes": ["Charges from +1 to −1 were calculated, in a supercell of 96 atoms whose images lie 12.1 Å apart. There, at one mean-value k-point, away from Γ, VASP relaxed 14 defect structures with PBEsol, and then, with r²SCAN, the best at each charge that the defect held. A relaxation stops, often at its first step in the second functional, once it is predicted to gain under 4 meV more in the first or 8 meV in the second, and that gain is counted. One that runs out of steps may have up to 50 meV left. The size correction (after Kumagai and Oba) uses a static permittivity of 8.7 to 10.1 by axis. Of three sites it is on the one that is lowest at a charge of +1, by 0.20 and 0.27 eV in PBEsol. Its other charges were started only there, and on another site its levels may differ. Of the four sites that Al has, only three were calculated.", "VASP then ran HSE06 on two of the defect's structures and on the perfect cell, with the atoms held. Those are the states that were stable in r²SCAN or might become so, and the hybrid hasn't tested any other charge. The valence-band top is the perfect cell's highest level, moved by r²SCAN's step from its k-point to the true top, and the gap of 5.4 eV is HSE06's by our DFT code.", "As the Fermi level rises through the gap, the defect's charge goes from +1 to 0. (+1/0) isn't settled: at a charge of 0, the study in r²SCAN, with self-interaction taken out, traps its electron, and the hybrid binds it less than that study does, and by under 0.6 eV if at all, on a structure from that study. It isn't known whether the defect can turn negative.", "Counting from the valence-band top, the study from r²SCAN's energies, in the same gap, has (+1/0) at 4.75 eV. That study's energy at a charge of 0 isn't plain r²SCAN's, whose self-interaction tends to spread a carrier. The trapped electron's energy is taken from its orbital, as calculated in the same structure without that carrier. Not all of that study's levels are settled.", "At a charge of +1, it has 4 O at 1.61 to 1.66 Å, where Al had 4 O at 1.74 to 1.80 Å.", "With self-interaction taken out, the study in r²SCAN traps an electron 0.66 eV from the conduction-band bottom, at a charge of 0. Methods can differ by half an eV or more on such a carrier, even on one structure.", "These further numbers aren't settled. A state at a charge of 0 isn't counted, since a carrier is bound less than in r²SCAN with its self-interaction taken out. If it is counted, then by HSE06's own states, at +1 and 0, (+1/0) lies 0.32 eV below the conduction-band bottom.", "No starting structure put a second electron into the first one's distortion, so a state with two may lie lower than any here, which would deepen its level or add one.", "HSE06 often makes so wide a gap too narrow, by a few tenths of an eV or, in the widest, by over 2 eV, so levels may lie further from one edge or both than is given, and one just inside the true gap may be missed."]}, "run_times": {"this_property": ["Our DFT code, r²SCAN single point (32 atoms, 24 k-points): 9 s on 16 vCPUs (AMD EPYC).", "Our DFT code, HSE06 single point with band energies (32 atoms, 12 k-points, bands at 1 k-point): 2.8 min on 16 vCPUs (AMD EPYC).", "Our DFT code, r²SCAN single point with band energies (32 atoms, 48 k-points, bands at 4 k-points): 15 s on 16 vCPUs (AMD EPYC).", "Our DFT code, r²SCAN DFPT Γ-point phonons, permittivity and Born charges with their ground state (32 atoms, 24 k-points, further k-points of its own for the field's response): 89 s on 16 vCPUs (AMD EPYC).", "pydefect, finite-size charge corrections, 21 runs: 2 to 4 s each on 4 vCPUs, summing to 59 s.", "Its runs, timed or not, include those on the perfect crystal, and the semilocal search for the defect's structures."]}}